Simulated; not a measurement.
{"formula": "Ni7PdSi8", "space_group": "P-1", "property": "electric field gradients and quadrupole couplings", "method": {"name": "r²SCAN", "program": "our DFT code", "known_error": "In our tests on 74 crystals, 83 quadrupole couplings of various elements lay typically 10% from the measured ones, and within 25% four times in five, though small ones can be far off."}, "notes": ["The gradients are for atoms at rest. Vzz is the tensor's principal value of largest size. A coupling is the size of eQVzz/h, for the isotope's tabulated quadrupole moment Q (Stone, IAEA, INDC(NDS)-0833, 2021). A site's number counts its element's sites in the structure's order.", "The gradient at Pd is what is left of large parts that cancel. In our repeats of gradients over 0.3 × 10²¹ V/m² that passed our other checks, our DFT code's and VASP's sizes differed by over a quarter at 3 of 36 sites of Pd and 12 of 55 of Pt."], "caution": "Some of these results are doubtful; see the notes after them.", "structure": {"cell": {"a": 7.653, "b": 7.67, "c": 8.481, "alpha": 114.39, "beta": 114.27, "gamma": 94.95}, "sites": [["Ni", "2i", 0.029, 0.3393, 0.3773], ["Ni", "2i", 0.1616, 0.9668, 0.6213], ["Ni", "2i", 0.2247, 0.9147, 0.1267], ["Ni", "2i", 0.2777, 0.5907, 0.8701], ["Ni", "2i", 0.3405, 0.5273, 0.3751], ["Ni", "2i", 0.4137, 0.2195, 0.1277], ["Ni", "2i", 0.4686, 0.1564, 0.6196], ["Pd", "2i", 0.0921, 0.2783, 0.8748], ["Si", "2i", 0.064, 0.6349, 0.382], ["Si", "2i", 0.1118, 0.1894, 0.1309], ["Si", "2i", 0.1414, 0.0673, 0.3821], ["Si", "2i", 0.2111, 0.622, 0.1345], ["Si", "2i", 0.3063, 0.8897, 0.8744], ["Si", "2i", 0.3629, 0.4448, 0.6257], ["Si", "2i", 0.4016, 0.3053, 0.8747], ["Si", "2i", 0.4418, 0.8598, 0.6236]], "relaxed_in": "r²SCAN", "starting_structure": "an ordered model of a disordered alloy, made by putting other elements into a structure from the Materials Project or the Crystallography Open Database and relaxing it with the learned potential PET-OMat"}, "values": {"sites": {"Ni1": {"Vzz_1e21_V_per_m2": -1.21, "asymmetry": 0.3, "Vzz_axis": "at 24° to its shortest bond (to Si)", "isotope": "61Ni", "quadrupole_coupling_size_MHz": 4.72, "highest_NQR_line_MHz": 2.4}, "Ni2": {"Vzz_1e21_V_per_m2": -1.21, "asymmetry": 0.44, "Vzz_axis": "at 15° to its shortest bond (to Si)", "isotope": "61Ni", "quadrupole_coupling_size_MHz": 4.73, "highest_NQR_line_MHz": 2.44}, "Ni3": {"Vzz_1e21_V_per_m2": -1.84, "asymmetry": 0.21, "Vzz_axis": "at 37° to its shortest bond (to Si)", "isotope": "61Ni", "quadrupole_coupling_size_MHz": 7.21, "highest_NQR_line_MHz": 3.63}, "Ni4": {"Vzz_1e21_V_per_m2": -1.79, "asymmetry": 0.15, "Vzz_axis": "at 41° to its shortest bond (to Si)", "isotope": "61Ni", "quadrupole_coupling_size_MHz": 7.02, "highest_NQR_line_MHz": 3.52}, "Ni5": {"Vzz_1e21_V_per_m2": -0.87, "asymmetry": 0.25, "Vzz_axis": "at 15° to its shortest bond (to Si)", "isotope": "61Ni", "quadrupole_coupling_size_MHz": 3.4, "highest_NQR_line_MHz": 1.72}, "Ni6": {"Vzz_1e21_V_per_m2": -1.2, "asymmetry": 0.68, "Vzz_axis": "at 75° to its shortest bond (to Si)", "isotope": "61Ni", "quadrupole_coupling_size_MHz": 4.7, "highest_NQR_line_MHz": 2.53}, "Ni7": {"Vzz_1e21_V_per_m2": -1.22, "asymmetry": 0.36, "Vzz_axis": "at 54° to its shortest bond (to Si)", "isotope": "61Ni", "quadrupole_coupling_size_MHz": 4.76, "highest_NQR_line_MHz": 2.43}, "Pd": {"Vzz_1e21_V_per_m2": 3.65, "asymmetry": 0.29, "isotope": "105Pd", "quadrupole_coupling_size_MHz": 58.2, "highest_NQR_line_MHz": 17.2}, "Si1": {"Vzz_1e21_V_per_m2": -2.2, "asymmetry": 0.36}, "Si2": {"Vzz_1e21_V_per_m2": -1.62, "asymmetry": 0.48}, "Si3": {"Vzz_1e21_V_per_m2": -1.97, "asymmetry": 0.58}, "Si4": {"Vzz_1e21_V_per_m2": 2.8, "asymmetry": 0.79}, "Si5": {"Vzz_1e21_V_per_m2": -2.05, "asymmetry": 0.91}, "Si6": {"Vzz_1e21_V_per_m2": 2.4, "asymmetry": 0.96}, "Si7": {"Vzz_1e21_V_per_m2": 2.81, "asymmetry": 0.4}, "Si8": {"Vzz_1e21_V_per_m2": -1.86, "asymmetry": 0.76}}}, "ground_state": {"method": "r²SCAN", "program": "our DFT code", "energy_above_hull_meV_per_atom": 21, "magnetic_order": "none"}, "notes_on_the_results": {"notes": ["At Ni1, a coarser mesh of k-points changes the gradient by 12%.", "At Ni2, a coarser mesh of k-points changes the gradient by 12%.", "At Ni3, a coarser mesh of k-points changes the gradient by 8%.", "At Ni4, a coarser mesh of k-points changes the gradient by 8%.", "At Ni5, a coarser mesh of k-points changes the gradient by 16%.", "At Ni6, a coarser mesh of k-points changes the gradient by 11%.", "At Ni7, a coarser mesh of k-points changes the gradient by 12%.", "By Löwdin's projections, Ni3's d orbitals hold 8.88 electrons, and dxy + dx²−y² − (dxz + dyz)/2 − dz² is −0.02, with z along the axis of Vzz; Ni4's d orbitals hold 8.88 electrons, and dxy + dx²−y² − (dxz + dyz)/2 − dz² is −0.02, with z along the axis of Vzz; Ni7's d orbitals hold 8.88 electrons, and dxy + dx²−y² − (dxz + dyz)/2 − dz² is −0.02, with z along the axis of Vzz. These counts move charge from anions to cations, so they compare only between sites with like neighbours, and to about 0.03 electron. A positive imbalance makes Vzz more positive, but uneven p orbitals, which aren't counted, often outweigh it.", "The gradient at Ni1, Ni2, Ni3, Ni4, Ni5, Ni6 and Ni7 is less sure than the known error says. In our repeats of gradients over 0.3 × 10²¹ V/m² that passed our other checks, our DFT code's and VASP's sizes differed by over a quarter at 17 of 48 sites of Ni and 12 of 44 of Ir, against 4% of all others.", "At Pd, Si1, Si2, Si3, Si4, Si5, Si6, Si7 and Si8, a coarser mesh of k-points may change the gradient by up to a quarter, or by 0.04 × 10²¹ V/m² where it is small.", "Where the asymmetry is near 1, Vzz's sign and axis say little."]}, "run_times": {"this_property": ["Our DFT code, r²SCAN single point with electric field gradients, 2 runs (32 atoms): 36 s (160 k-points) and 93 s (294 k-points) on 16 vCPUs (AMD EPYC).", "Our DFT code, r²SCAN single point (32 atoms, 294 k-points): 1.9 min on 16 vCPUs (AMD EPYC).", "Together these used 65 vCPU-minutes."]}}